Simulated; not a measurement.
{"formula": "C11H11ClN2O6S", "space_group": "P-1", "property": "effective masses", "method": {"name": "r²SCAN+rVV10 without spin–orbit coupling or phonons, as the bare bands' conductivity masses, averaged over each edge's carriers at 300 K", "program": "The DFT code and BoltzTraP2 26.3.1"}, "notes": ["A carrier's mass is the harmonic mean over directions.", "The distance to the next band is the least at one k-point, among the states within 0.1 eV of the edge.", "Coordinates of k are in the reciprocal axes of the conventional cell.", "The remaining notes are on the crystal's structure and ground state.", "In a crystal of molecules, the gap in r²SCAN+rVV10 was typically 35 to 45% narrower than by G₀W₀ in our tests."], "caution": "The crystal's structure or ground state is in some doubt; see the notes after the results.", "values": {"electron_mass_mₑ": 7.7, "electron_masses_by_direction_mₑ": {"at 15° from [111]": 4.6, "at 29° from the normal to the bc plane": 7.2, "at 30° from the normal to the ac plane": 27}, "electron_density_of_states_mass_mₑ": 7.2, "effective_density_of_conduction_states_at_300_K_per_cm3": 4.9e+20, "conduction_bottom_at": "zone-boundary point k = (0.5, 0.5, 0)", "distance_to_the_next_conduction_band_eV": 0.04, "hole_mass_mₑ": 3.1, "hole_masses_by_direction_mₑ": {"at 6° from [011]": 1.6, "at 8° from the normal to the bc plane": 3.9, "at 29° from the normal to the ac plane": 13}, "hole_density_of_states_mass_mₑ": 3.5, "effective_density_of_valence_states_at_300_K_per_cm3": 1.6e+20, "valence_top_at": "zone-boundary point k = (0, 0.5, 0)", "distance_to_the_next_valence_band_eV": 0.02}, "structure": {"cell": {"a": 5.465, "b": 7.503, "c": 15.888, "alpha": 81.82, "beta": 80.71, "gamma": 76.01}, "sites": [["C", "2i", -0.0288, 0.2358, 0.4663], ["C", "2i", 0.0896, 0.6897, 0.0684], ["C", "2i", 0.0861, 0.9199, 0.1603], ["C", "2i", 0.154, 0.7555, 0.6718], ["C", "2i", 0.1756, 0.8164, 0.5844], ["C", "2i", 0.1478, 0.9845, 0.8643], ["C", "2i", 0.1451, 0.2138, 0.9549], ["C", "2i", 0.1538, 0.4069, 0.3451], ["C", "2i", 0.141, 0.3477, 0.431], ["C", "2i", 0.2034, 0.755, 0.1263], ["C", "2i", 0.2664, 0.0502, 0.9207], ["H", "2i", -0.0475, 0.1913, 0.5345], ["H", "2i", 0.0188, 0.3998, 0.2324], ["H", "2i", 0.1838, 0.5616, 0.0419], ["H", "2i", 0.1752, 0.9705, 0.2056], ["H", "2i", 0.2328, 0.2656, 1], ["H", "2i", 0.3086, 0.9024, 0.5584], ["H", "2i", 0.273, 0.4979, 0.3121], ["H", "2i", 0.2568, 0.3908, 0.4699], ["H", "2i", 0.4155, 0.8908, 0.6941], ["H", "2i", 0.3848, 0.6785, 0.145], ["H", "2i", 0.4503, 0.9733, 0.9369], ["O", "2i", 0.1339, 0.6387, 0.8592], ["O", "2i", 0.1642, 0.212, 0.6525], ["O", "2i", 0.4028, 0.9372, 0.3458], ["O", "2i", 0.4127, 0.3125, 0.7378], ["O", "2i", 0.5145, 0.6306, 0.4132], ["O", "2i", 0.447, 0.2788, 0.1538], ["N", "2i", 0.009, 0.3541, 0.2963], ["N", "2i", 0.3038, 0.8005, 0.7232], ["S", "2i", 0.2936, 0.768, 0.8292], ["Cl", "2i", 0.413, 0.2415, 0.6579]], "relaxed_in": "r²SCAN+rVV10", "starting_structure": "a measured one from the Crystallography Open Database"}, "ground_state": {"method": "r²SCAN+rVV10", "program": "dft", "energy_above_hull_meV_per_atom": 489, "magnetic_order": "none"}, "notes_on_the_results": {"notes": ["The remaining notes are on the crystal's structure and ground state.", "The crystal's relaxation moved far from the starting structure.", "Its volume ends 6% smaller than in the measured structure from which it began. The calculation leaves out thermal and zero-point expansion."], "on_the_method": {"known_error": "We have no test on crystals of molecules or on bands as narrow as its electrons' and holes', whose masses depend strongly on the functional, and whose real carriers often hop as small polarons."}}, "run_times": {"this_property": ["r²SCAN+rVV10 single point with band energies, 7 runs (64 atoms, 18 k-points): from 12 s (bands at 1 k-point) to 97 s (bands at 320 k-points) on 16 vCPUs, summing to 6.0 min.", "BoltzTraP2, band interpolation and Boltzmann transport (64 atoms, 7 bands, 572 irreducible k-points): 25 s on 4 vCPUs (AMD EPYC).", "Together these used 97 vCPU-minutes."]}}